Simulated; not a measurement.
{"formula": "Pb2YUS6", "space_group": "R3", "property": "Bader charges", "method": {"name": "r²SCAN+rVV10, with Bader's analysis of the density", "program": "our DFT code", "known_error": "In our tests on over 100 crystals, our DFT code's and VASP's mean charges of an element differed by 0.01 e in the median, and by about 0.3 e at most, in perchlorates, where our DFT code's match a calculation with all the electrons."}, "notes": ["A Bader charge is not an oxidation state: in a salt it's usually smaller, and in an alloy it also counts how the atoms share the space.", "Our own script averages the atoms' charges, and gives any maximum of the density on a bond between two like atoms of a non-metal or metalloid to those atoms.", "The values leave out spin–orbit coupling.", "The remaining notes are on the crystal's structure and ground state.", "A partly filled 5f shell has several states in r²SCAN, and a calculation can end in one that is up to 0.1 eV per atom above the lowest, with another gap and another ranking of the magnetic orders.", "The ground state's moments on uranium are the spins alone, without the orbital moments that spin–orbit coupling brings. The real moments on uranium, and their order, may be quite different, or they may vanish.", "r²SCAN puts the filled 5f levels of uranium too high and the empty ones too low, so the real gap may be much wider than r²SCAN's.", "With spin–orbit coupling a gap in r²SCAN+rVV10 is usually too narrow, so it needn't be nearer the real one than the gap without.", "r²SCAN+rVV10 can choose the wrong magnetic order, or give one to a crystal that really has none."], "values": {"mean_charges_e": {"Pb": 1.14, "Y": 2.04, "U": 2.2, "S": -1.09}, "mean_basin_volumes_Å3": {"Pb": 25.8, "Y": 14.6, "U": 18.4, "S": 30.2}}, "structure": {"cell": {"a": 7.153, "c": 17.985}, "sites": [["Pb", "3a", 0, 0, 0], ["Pb", "3a", 0, 0, 0.4968], ["Y", "3a", 0, 0, 0.2091], ["U", "3a", 0, 0, 0.7061], ["S", "9b", 0.0665, 0.3393, 0.7814], ["S", "9b", 0.069, 0.7121, 0.2829]], "relaxed_in": "r²SCAN+rVV10", "starting_structure": "a calculated one from the Alexandria database"}, "ground_state": {"method": "r²SCAN+rVV10", "program": "our DFT code", "energy_above_hull_meV_per_atom": 44, "magnetic_order": "antiferromagnetic"}, "notes_on_the_results": {"notes": ["The remaining notes are on the crystal's structure and ground state.", "The spins lie 7.2 Å or more apart and hardly couple, so they would be paramagnetic at all but the lowest temperatures."]}, "run_times": {"this_property": ["Our DFT code, r²SCAN+rVV10 single point with Bader charges (20 atoms, 81 k-points, spin-polarised): 98 s on 16 vCPUs (Intel Xeon)."]}}